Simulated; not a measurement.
{"material": "amorphous SiO₂/largely crystalline HfO₂ with an oxide layer of 75% Pa and 25% Ga", "family": "dipole layers between amorphous silica and largely crystalline hafnia", "design": {"dopant": "Pa", "codopant": "Ga", "share": 25}, "added_cations_1e14_per_cm2": {"Ga": 1.81, "Pa": 5.44}, "method": "Learned potentials made this structure. NEP89 quenched the two films, and PET-MAD relaxed them, and then, with every mass set to 25 u, melted the middle of the stack at 5000 K, held it at 3200 K for 4.5 ps, cooled it to 1400 K in 9 ps and then to 100 K, and relaxed it. r²SCAN at 500 eV (PAW, Γ point, dipole correction) then relaxed it for up to 12 steps, towards 0.12 eV/Å. Atoms tagged 0 stayed where the potentials put them, and those tagged 2 moved as one body. The undoped stacks' and crystalline oxides' values were calculated beforehand in the DFT code, with the same PAW files. A threshold shift is the vacuum step of a blank, which is the same stack with a layer of HfO₂, less this stack's.", "check_against_measurements": "This method missed its check: for six elements, differences between mean shifts were 0.32 V off, where 0.25 was allowed and predicting no change gives 0.44. That supports a large change's direction, and not its size. The other quantities are unchecked. No measured shift was compared for Ga. No measured shift was compared for Pa.", "limits": "There is no silicon channel, gate metal or fixed charge, and the layer was put at the interface by hand. The potentials have no explicit long-range electrostatics. PET-MAD's energies favour large dipoles more than r²SCAN's do, so it probably exaggerates differences between layers. The slab's free faces can set its gap. The melt's height is fixed by an assumed volume for each oxide, which the added thickness mostly repeats.", "note": "This is one small glass. Its step scatters from glass to glass by 0.6 to 1.2 V, depending on the layer, so only the mean of many is a prediction. A state's shares are as the DFT code divides it among the atoms, and another division would give other shares.", "zero_of_the_shifts": "The blank only adds HfO₂ to HfO₂, which should shift nothing, yet its vacuum step lies 0.26 ± 0.05 V from that of the stack with no layer, for an unknown cause. So the zero of these shifts is unsure by about that much, and those from the blank were mostly more negative than the measured ones. This layer's mean shift is negative from the blank and positive from the stack with no layer, so the calculation doesn't show which way it moves a threshold.", "threshold_shift_of_all_cells_V": {"mean": -0.136, "standard_error": 0.065, "cells": 128, "mean_from_the_stack_with_no_layer": 0.129}, "r2SCAN": {"vacuum_step_hafnia_less_silica_eV": -2.406, "slab_gap_eV": 2.468, "highest_filled_state_shares": {"Si": 0.02, "O": 0.94, "Hf": 0.01, "Pa": 0.01, "Ga": 0.01}, "lowest_empty_state_shares": {"Si": 0.0, "O": 0.11, "Hf": 0.01, "Pa": 0.88, "Ga": 0.0}, "threshold_shift_V": 1.555, "largest_force_left_eV_per_angstrom": 0.09, "dopants": {"Ga": {"effective_coordination_number": 4.31, "oxygen_bond_angstrom": 1.895, "share_of_its_oxygens_on_Si": 0.5, "share_of_its_oxygens_on_Hf": 0.38}, "Pa": {"effective_coordination_number": 4.95, "oxygen_bond_angstrom": 2.145, "share_of_its_oxygens_on_Si": 0.24, "share_of_its_oxygens_on_Hf": 0.6}}, "Si_O_Si_bridges": 41, "oxygens_on_one_Si": 14, "O_O_bonds": 0}, "structure_from_the_learned_potentials": {"cell_angstrom": [10.5, 10.5, 29.0], "elements": "Si O Si O O O O O O Si O O O O Si Si O Si O Si O O O O Si O Si Si O O Si O O Si Si Si O O O Si O Si O O O Si Si Si Si O O O O O O O O O O O Si Si O O Si O O Si O O O O O O O Hf Hf O O Hf O O O Hf O O Hf O Hf O O Hf O Hf O O Hf Hf O O Hf O O Hf O O O O Hf Hf Hf O O O O O Hf O Hf O O O O O O O O Hf Hf O O O Hf Hf Hf O O O O O O Hf Hf O O O O O O O Pa O O O Pa Pa O Ga Ga O O O O O Pa O O Pa O Pa", "tags": "00010100001101010001111001111001111101100101001000011001000111011110001111212111112121212121211111221211212122221112212222211211122122121222122211111111111111111111111111", "positions_angstrom": [[9.522, 5.212, 6.278], [1.116, 10.161, 7.488], [8.882, 2.516, 6.271], [7.938, 2.88, 13.013], [2.77, 6.05, 5.445], [3.483, 3.608, 13.313], [8.828, 3.955, 5.494], [6.67, 3.954, 8.844], [2.35, 8.626, 5.563], [1.227, 9.735, 5.899], [5.47, 9.277, 14.828], [0.545, 5.284, 11.516], [7.623, 1.512, 6.004], [4.325, 8.048, 10.13], [9.323, 7.994, 6.218], [3.311, 4.426, 9.01], [2.025, 3.406, 5.183], [4.542, 7.228, 8.728], [2.175, 1.933, 7.234], [1.622, 1.197, 11.235], [7.233, 1.526, 15.256], [0.1, 1.295, 8.88], [0.724, 2.575, 11.24], [5.944, 7.46, 7.91], [6.15, 8.318, 6.53], [3.358, 6.477, 12.3], [0.264, 6.838, 11.167], [10.092, 8.025, 9.288], [2.398, 0.848, 9.806], [8.635, 5.38, 7.646], [1.447, 2.0, 5.776], [8.508, 1.18, 10.425], [5.992, 2.192, 10.847], [1.36, 9.175, 12.716], [6.344, 9.118, 13.42], [0.435, 3.99, 10.469], [1.71, 0.561, 5.056], [4.195, 3.123, 9.323], [2.912, 8.981, 12.277], [3.375, 7.465, 6.014], [9.518, 6.581, 5.435], [3.371, 2.005, 13.605], [7.717, 8.217, 6.11], [4.256, 5.712, 9.301], [3.365, 7.484, 7.639], [2.111, 4.739, 6.159], [8.264, 5.896, 15.936], [8.258, 4.146, 8.621], [6.875, 0.624, 7.17], [3.033, 4.495, 7.455], [9.944, 7.774, 7.724], [0.789, 10.413, 11.805], [9.425, 4.161, 9.846], [5.924, 9.937, 6.622], [8.842, 2.826, 7.869], [9.746, 9.514, 9.673], [4.935, 7.755, 5.558], [0.576, 4.932, 6.658], [10.242, 9.147, 5.529], [9.316, 7.068, 10.412], [9.202, 0.457, 9.2], [5.743, 2.651, 9.342], [5.98, 1.523, 8.162], [1.067, 7.532, 9.89], [4.01, 7.88, 11.748], [7.833, 8.65, 13.938], [2.387, 1.72, 14.875], [1.67, 0.915, 8.386], [10.326, 1.927, 5.899], [8.086, 10.448, 8.015], [1.801, 4.248, 9.611], [5.468, 8.245, 12.402], [4.457, 8.784, 19.791], [1.956, 8.605, 19.339], [1.582, 4.706, 23.94], [8.304, 10.423, 14.735], [8.588, 6.151, 22.41], [0.588, 6.761, 17.87], [5.97, 4.979, 17.58], [10.4, 7.324, 19.732], [6.777, 7.512, 18.325], [1.551, 1.208, 20.184], [6.83, 2.316, 21.934], [10.189, 2.35, 19.763], [1.576, 2.263, 23.877], [9.802, 1.307, 14.367], [3.331, 3.559, 23.516], [1.588, 6.285, 20.353], [6.832, 3.566, 23.52], [6.953, 6.813, 15.752], [5.085, 9.957, 23.936], [3.759, 3.034, 19.857], [10.329, 7.558, 21.919], [3.391, 6.928, 19.551], [8.619, 5.347, 17.47], [1.732, 10.151, 17.006], [8.489, 10.324, 18.152], [5.767, 8.145, 16.627], [6.835, 10.285, 22.123], [8.588, 9.963, 23.934], [6.804, 1.885, 19.8], [3.335, 5.03, 22.124], [4.058, 7.049, 17.522], [6.344, 8.314, 20.021], [10.332, 10.285, 22.113], [8.278, 3.457, 19.567], [3.33, 2.308, 21.928], [4.957, 3.256, 16.002], [5.086, 0.9, 22.414], [10.335, 8.812, 23.502], [1.583, 0.897, 22.402], [10.324, 2.312, 21.922], [4.545, 9.914, 17.32], [0.58, 3.844, 18.839], [9.588, 8.908, 18.916], [8.584, 2.27, 23.886], [5.086, 6.148, 22.413], [8.628, 6.37, 20.213], [3.337, 8.811, 23.506], [6.846, 7.564, 21.928], [3.339, 7.557, 21.924], [3.337, 10.281, 22.116], [5.079, 4.709, 23.944], [2.055, 7.186, 15.142], [9.67, 9.892, 16.234], [1.585, 7.515, 23.872], [4.888, 1.177, 20.304], [0.283, 4.813, 17.195], [7.161, 5.131, 19.071], [8.595, 7.52, 23.885], [6.834, 5.036, 22.131], [3.373, 4.808, 18.926], [8.583, 0.904, 22.408], [1.584, 6.143, 22.406], [4.093, 5.01, 16.935], [5.078, 2.266, 23.89], [3.442, 1.898, 18.234], [5.09, 7.516, 23.883], [8.584, 4.714, 23.941], [10.334, 5.03, 22.12], [5.274, 6.355, 20.29], [6.84, 8.813, 23.512], [10.331, 3.56, 23.512], [1.586, 9.957, 23.927], [7.226, 9.733, 16.605], [10.14, 3.205, 16.093], [4.865, 1.583, 14.016], [6.841, 1.589, 17.846], [8.666, 1.027, 20.29], [9.983, 1.273, 18.04], [5.872, 4.035, 14.078], [5.648, 3.605, 19.801], [8.05, 4.599, 14.948], [6.037, 4.999, 12.55], [2.291, 5.357, 13.883], [3.005, 10.345, 18.917], [2.846, 1.351, 12.26], [9.347, 3.329, 14.182], [7.41, 1.584, 11.796], [0.519, 4.268, 13.914], [2.08, 4.676, 16.287], [9.728, 6.588, 15.591], [0.577, 7.721, 12.497], [1.019, 9.495, 14.282], [0.674, 8.231, 16.096], [4.298, 5.567, 14.943], [6.95, 0.104, 12.908], [0.676, 1.33, 16.05], [6.927, 10.083, 19.414], [5.487, 1.098, 16.221]]}, "structure_after_r2SCAN": {"cell_angstrom": [10.5, 10.5, 29.0], "elements": "Si O Si O O O O O O Si O O O O Si Si O Si O Si O O O O Si O Si Si O O Si O O Si Si Si O O O Si O Si O O O Si Si Si Si O O O O O O O O O O O Si Si O O Si O O Si O O O O O O O Hf Hf O O Hf O O O Hf O O Hf O Hf O O Hf O Hf O O Hf Hf O O Hf O O Hf O O O O Hf Hf Hf O O O O O Hf O Hf O O O O O O O O Hf Hf O O O Hf Hf Hf O O O O O O Hf Hf O O O O O O O Pa O O O Pa Pa O Ga Ga O O O O O Pa O O Pa O Pa", "tags": "00010100001101010001111001111001111101100101001000011001000111011110001111212111112121212121211111221211212122221112212222211211122122121222122211111111111111111111111111", "positions_angstrom": [[9.522, 5.212, 6.278], [1.116, 10.161, 7.488], [8.882, 2.516, 6.271], [8.122, 2.982, 12.832], [2.77, 6.05, 5.445], [3.779, 3.724, 13.136], [8.828, 3.955, 5.494], [6.67, 3.954, 8.844], [2.35, 8.626, 5.563], [1.227, 9.735, 5.899], [5.775, 9.34, 14.639], [0.588, 5.358, 11.493], [7.623, 1.512, 6.004], [4.357, 8.152, 10.047], [9.323, 7.994, 6.218], [3.323, 4.444, 9.002], [2.025, 3.406, 5.183], [4.542, 7.228, 8.728], [2.175, 1.933, 7.234], [1.707, 1.277, 11.204], [7.504, 1.512, 15.012], [0.127, 1.329, 8.864], [0.764, 2.625, 11.232], [5.944, 7.46, 7.91], [6.15, 8.318, 6.53], [3.504, 6.571, 12.183], [0.34, 6.919, 11.156], [10.122, 8.072, 9.279], [2.444, 0.88, 9.781], [8.635, 5.38, 7.646], [1.447, 2.0, 5.776], [8.532, 1.284, 10.313], [6.001, 2.264, 10.857], [1.556, 9.252, 12.671], [6.583, 9.138, 13.203], [0.453, 4.05, 10.457], [1.71, 0.561, 5.056], [4.195, 3.134, 9.315], [3.106, 9.09, 12.234], [3.375, 7.465, 6.014], [9.518, 6.581, 5.435], [3.697, 2.12, 13.431], [7.717, 8.217, 6.11], [4.254, 5.733, 9.33], [3.365, 7.484, 7.639], [2.111, 4.739, 6.159], [8.604, 5.978, 15.681], [8.258, 4.146, 8.621], [6.875, 0.624, 7.17], [3.033, 4.495, 7.455], [9.944, 7.774, 7.724], [0.922, 10.472, 11.791], [9.443, 4.191, 9.841], [5.924, 9.937, 6.622], [8.842, 2.826, 7.869], [9.783, 9.565, 9.665], [4.935, 7.755, 5.558], [0.576, 4.932, 6.658], [10.242, 9.147, 5.529], [9.371, 7.158, 10.458], [9.228, 0.487, 9.146], [5.741, 2.664, 9.324], [5.98, 1.523, 8.162], [1.112, 7.584, 9.849], [4.151, 7.972, 11.654], [8.079, 8.647, 13.667], [2.859, 1.786, 14.802], [1.67, 0.915, 8.386], [10.326, 1.927, 5.899], [8.086, 10.448, 8.015], [1.823, 4.292, 9.618], [5.643, 8.301, 12.227], [4.904, 8.798, 19.494], [2.388, 8.567, 19.024], [2.075, 4.728, 23.677], [8.556, 10.411, 14.485], [9.08, 6.173, 22.147], [0.988, 6.646, 17.657], [6.362, 5.016, 17.386], [10.894, 7.341, 19.478], [7.227, 7.519, 18.076], [2.084, 1.232, 19.914], [7.323, 2.337, 21.671], [10.645, 2.344, 19.483], [2.069, 2.285, 23.614], [10.046, 1.364, 14.067], [3.824, 3.58, 23.253], [2.052, 6.286, 20.097], [7.325, 3.587, 23.257], [7.235, 6.809, 15.511], [5.578, 9.979, 23.673], [4.246, 3.034, 19.594], [10.822, 7.58, 21.656], [3.852, 6.921, 19.291], [9.016, 5.355, 17.175], [2.082, 10.203, 16.847], [8.937, 10.328, 17.864], [6.142, 8.2, 16.403], [7.328, 10.307, 21.86], [9.081, 9.985, 23.671], [7.285, 1.906, 19.532], [3.828, 5.051, 21.861], [4.481, 7.068, 17.288], [6.793, 8.314, 19.764], [10.825, 10.306, 21.85], [8.758, 3.462, 19.29], [3.823, 2.33, 21.665], [5.396, 3.335, 15.759], [5.578, 0.922, 22.151], [10.828, 8.834, 23.239], [2.076, 0.919, 22.138], [10.817, 2.334, 21.66], [4.917, 9.954, 17.092], [1.058, 3.829, 18.582], [10.133, 8.832, 18.37], [9.076, 2.292, 23.623], [5.578, 6.17, 22.15], [9.11, 6.416, 19.949], [3.83, 8.832, 23.243], [7.338, 7.585, 21.665], [3.832, 7.579, 21.661], [3.83, 10.303, 21.853], [5.572, 4.731, 23.681], [2.267, 7.236, 14.997], [10.005, 10.019, 15.954], [2.078, 7.537, 23.609], [5.374, 1.174, 20.049], [0.663, 4.726, 16.945], [7.607, 5.157, 18.807], [9.088, 7.541, 23.622], [7.327, 5.058, 21.868], [3.827, 4.803, 18.68], [9.076, 0.926, 22.145], [2.077, 6.165, 22.143], [4.51, 5.03, 16.677], [5.571, 2.288, 23.627], [4.034, 1.895, 17.944], [5.583, 7.538, 23.62], [9.077, 4.736, 23.678], [10.827, 5.052, 21.857], [5.745, 6.373, 20.035], [7.333, 8.835, 23.249], [10.824, 3.581, 23.249], [2.079, 9.979, 23.664], [7.604, 9.744, 16.367], [10.487, 3.12, 15.907], [5.226, 1.731, 13.747], [7.231, 1.597, 17.592], [9.138, 1.022, 20.033], [10.435, 1.262, 17.799], [6.218, 4.141, 13.722], [6.12, 3.623, 19.58], [8.442, 4.702, 14.667], [6.297, 5.251, 12.3], [2.566, 5.424, 13.766], [3.47, 10.346, 18.664], [2.969, 1.464, 12.184], [9.63, 3.355, 13.959], [7.482, 1.646, 11.691], [0.799, 4.292, 13.807], [2.462, 4.702, 16.045], [9.975, 6.862, 15.408], [0.763, 7.809, 12.464], [1.339, 9.642, 14.25], [0.985, 8.266, 16.104], [4.612, 5.626, 14.716], [7.172, 0.12, 12.721], [0.992, 1.248, 15.668], [7.437, 10.052, 19.173], [5.778, 1.228, 16.013]]}, "run_times": ["melt and quench of 2 cells with the learned potential PET-MAD, 64 runs (170 atoms): 2,707 to 6,638 s each on 4 vCPUs (AMD EPYC, Intel Xeon).", "r²SCAN relaxation, 128 runs (170 atoms): 291 to 1,567 s each on 16 vCPUs (AMD EPYC, Intel Xeon).", "HSE06 single point, 4 runs (170 atoms): 476 to 1,054 s each on 16 vCPUs (AMD EPYC, Intel Xeon)."]}